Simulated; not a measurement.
{"formula": "HgTe", "space_group": "Fm-3m", "property": "Raman spectrum", "method": {"name": "harmonic modes at Γ, from force constants by displacements in r²SCAN+rVV10", "program": "The DFT code, with our own scripts for the modes and their symmetries", "known_error": "In our tests on 8 metals, half of 23 measured Raman lines were met within 2.1%, but three were 13 to 15% off."}, "notes": ["The k-points can move a metal's low modes far: in our tests a denser mesh raised one by half in one metal, and made a large imaginary one real in another.", "Wavevectors q are in the reciprocal axes of the conventional cell.", "The values leave out spin–orbit coupling.", "The remaining notes are on the crystal's structure and ground state.", "A real form can lie above another if it is made at high pressure or temperature. DFT can also misrank two forms, as r²SCAN puts rutile above anatase, and hcp Co above bcc."], "caution": "Some of these results are doubtful; see the notes after them.", "values": {"lines_allowed_by_symmetry": 0, "strongest_line_cm-1": null, "strongest_line_percent_of_area": null, "strongest_line_efficiency_1e-9_per_cm_per_sr": 0, "total_efficiency_1e-9_per_cm_per_sr": 0, "lines": [], "optical_modes_by_where_symmetry_allows_them": {"infrared": "T1u"}}, "structure": {"cell": {"a": 6.045}, "sites": [["Hg", "4a", 0, 0, 0], ["Te", "4b", 0.5, 0.5, 0.5]], "relaxed_in": "r²SCAN+rVV10", "starting_structure": "a calculated one from the Materials Project"}, "ground_state": {"method": "r²SCAN+rVV10", "program": "dft", "energy_above_hull_meV_per_atom": 94, "magnetic_order": "none"}, "notes_on_the_results": {"notes": ["There is no first-order Raman line. Weaker scattering by pairs of phonons isn't calculated.", "Its harmonic spectrum, by frozen waves, has a mode of 19i cm⁻¹ at q = (1/2, 1/2, 0), so the crystal may distort at 0 K, and all of this is for the undistorted structure.", "The remaining notes are on the crystal's structure and ground state.", "The crystal's relaxation moved far from the starting structure.", "The crystal's relaxation began in space group Cmcm with 4 atoms in the primitive cell, and ended within 0.03 Å of the higher symmetry of space group Fm-3m.", "The crystal lies 94 meV per atom above another structure of this formula, a measured one (COD 1537778) in space group F-43m."]}, "run_times": {"this_property": ["r²SCAN+rVV10 finite-difference Γ-point phonons with their ground state (2 atoms, 15×15×15 k-mesh): 20 s on 16 vCPUs (Intel Xeon)."]}}